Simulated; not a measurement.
{"formula": "C7H5CuN4S", "space_group": "P2_1/c", "property": "Bader charges", "method": {"name": "r²SCAN+rVV10, with Bader's analysis of the density", "program": "our DFT code", "known_error": "In our tests on over 100 crystals, our DFT code's and VASP's mean charges of an element differed by 0.01 e in the median, and by about 0.3 e at most, in perchlorates, where our DFT code's match a calculation with all the electrons."}, "notes": ["Sites are numbered by element in the order of the structure's list, and are given only where an element's atoms differ by 0.05 e or more.", "A Bader charge is not an oxidation state: in a salt it's usually smaller, and in an alloy it also counts how the atoms share the space.", "Our own script averages the atoms' charges, and gives any maximum of the density on a bond between two like atoms of a non-metal or metalloid to those atoms.", "The remaining notes are on the crystal's structure and ground state.", "r²SCAN+rVV10 puts Cu's and Ag's filled d levels too high, so such a compound's gap is typically 0.6 to 1.1 eV too narrow, and can close."], "values": {"mean_charges_e": {"Cu": 0.67, "C": 0.14, "N": -0.47, "H": 0.07, "S": -0.08}, "charges_of_unlike_sites_e": {"C1": 0.73, "C2": 0.34, "C3": 0.0, "C4": 0.0, "C5": -0.03, "C6": -0.04, "C7": -0.05, "N1": -0.74, "N2": -0.16, "N3": -0.08, "N4": -0.91, "H1": 0.11, "H2": 0.09, "H3": 0.05, "H4": 0.05, "H5": 0.04}, "mean_basin_volumes_Å3": {"Cu": 13.5, "C": 10.9, "N": 11.5, "H": 6.8, "S": 24.7}}, "structure": {"cell": {"a": 17.023, "b": 6.369, "c": 7.262, "beta": 90.31}, "sites": [["Cu", "4e", 0.0486, 0.1022, 0.1846], ["C", "4e", 0.1231, 0.5096, 0.3236], ["C", "4e", 0.27, 0.5468, 0.2902], ["C", "4e", 0.2938, 0.1544, 0.7408], ["C", "4e", 0.3231, 0.6961, 0.355], ["C", "4e", 0.373, 0.2049, 0.7562], ["C", "4e", 0.4019, 0.6429, 0.3693], ["C", "4e", 0.427, 0.0572, 0.8195], ["N", "4e", 0.0647, 0.6453, 0.2857], ["N", "4e", 0.098, 0.6801, 0.7168], ["N", "4e", 0.1734, 0.6983, 0.7062], ["N", "4e", 0.1904, 0.6076, 0.2713], ["H", "4e", 0.2513, 0.2667, 0.6889], ["H", "4e", 0.3022, 0.6495, 0.8937], ["H", "4e", 0.3923, 0.1394, 0.2164], ["H", "4e", 0.4435, 0.7579, 0.4211], ["H", "4e", 0.4886, 0.0985, 0.8317], ["S", "4e", 0.1128, 0.2284, 0.9283]], "relaxed_in": "r²SCAN+rVV10", "starting_structure": "a measured one from the Crystallography Open Database"}, "ground_state": {"method": "r²SCAN+rVV10", "program": "our DFT code", "energy_above_hull_meV_per_atom": 295, "magnetic_order": "none"}, "notes_on_the_results": {"notes": ["The remaining notes are on the crystal's structure and ground state.", "Its volume ends 7% smaller than in the measured structure from which it began. The calculation leaves out thermal and zero-point expansion."]}, "run_times": {"this_property": ["Our DFT code, r²SCAN+rVV10 single point with Bader charges (72 atoms, 50 k-points): 57 s on 16 vCPUs (AMD EPYC)."]}}